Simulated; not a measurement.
{"formula": "Ni1.167Zn1.833V2O8", "space_group": "Cmce", "property": "random alloy", "of": {"alloy": "(Ni1-xZnx)3V2O8", "x": 0.611}, "method": {"name": "r²SCAN+U (U = 2.4 eV on Ni and 1 eV on V) on a special quasirandom cell of 78 atoms, at 0 K and without the entropy of mixing; the gap is HSE06's without spin–orbit coupling, from that cell's highest filled level to its lowest empty one", "program": "The DFT code, and icet 4.0 for the arrangement", "known_error": "In our tests on 44 magnetic insulators of 3d metals, HSE06 missed the measured gap, mostly an edge of absorption, by 0.7 eV on average, and was usually too wide."}, "notes": ["The gap is that of one small arrangement, whose outermost levels may lie on a few atoms, so it can differ in a larger cell.", "r²SCAN+U can choose the wrong magnetic order for an end member, or give one to a crystal that really has none.", "The distances are means over each shared site's 6 nearest atoms.", "Ni is spread evenly over 2 kinds of site, though real atoms may prefer one.", "The formation energy is relative to hcp Zn, Ni's fitted energy, V's fitted energy and O₂'s fitted energy."], "structure": {"cell": {"a": 5.997, "b": 11.481, "c": 8.249}, "sites": [[{"Ni": 0.389, "Zn": 0.611}, "4a", 0, 0, 0], [{"Ni": 0.389, "Zn": 0.611}, "8e", 0.25, 0.1334, 0.25], ["V", "8f", 0, 0.1232, 0.6195], ["O", "8f", 0, -0.0004, 0.2458], ["O", "8f", 0, 0.2495, 0.2286], ["O", "16g", 0.2306, 0.1186, 0.5003]], "relaxed_in": "r²SCAN+U", "starting_structure": "one between the relaxed Ni3V2O8 and Zn3V2O8, both begun in the structure of Ni3V2O8, which is a measured one from the Crystallography Open Database"}, "values": {"band_gap_eV": 4.12, "mixing_energy_meV_per_atom": 0.4, "interaction_parameter_eV_per_shared_site": 0.007, "formation_energy_eV_per_atom": -2.011, "net_spin_moment_μB_per_atom": null, "mean_sizes_of_spin_moments_in_atomic_spheres_μB": {"Ni": 1.68}, "density_g_per_cm3": 4.89, "volume_Å3_per_atom": 10.92, "volume_above_vegards_law_percent": -0.1, "mean_nearest_neighbour_distances_Å": {"Ni–O": 2.06, "Zn–O": 2.09}}, "ground_state": {"method": "r²SCAN+U", "program": "dft", "energy_above_hull_meV_per_atom": 0}, "notes_on_the_results": {"notes": ["The cell's spins were started in the ferrimagnetic order that was found for Ni3V2O8. No other start was tried, so a lower state may exist, and a real alloy's spins may be disordered. The mixing energy is taken from each end member's own lowest state, which for Zn3V2O8 has no moments.", "The cell's net moment of 0.03 μB per atom doesn't count as a value, since it depends on how this one arrangement shares the atoms between the two directions of spin.", "The structure is the supercell's average, in Ni3V2O8's symmetry, and the atoms lie up to 0.05 Å from its sites. A learned potential took the relaxation's first steps, and DFT finished it."]}, "run_times": {"this_property": ["The learned potential PET-OMat, first guess at the structure, which DFT may not use, 2 runs (26 atoms): 10 s each on 4 vCPUs.", "r²SCAN+U single point, 11 runs (26 atoms): from 9 s (45 k-points, light settings) to 3.4 min (160 k-points, spin-polarised) on 4 vCPUs, summing to 8.0 min.", "r²SCAN+U single point, 15 runs (spin-polarised, light settings): from 10 s (26 atoms, 45 k-points) to 37 s (52 atoms, 24 k-points) on 16 vCPUs, summing to 5.0 min.", "r²SCAN+U relaxation (26 atoms, 45 k-points, spin-polarised, 6 steps): 1.9 min on 4 vCPUs (AMD EPYC 7R43).", "r²SCAN+U single point with band energies (26 atoms, 160 k-points, bands at 64 k-points, spin-polarised): 2.6 min on 4 vCPUs (Intel Xeon Platinum 8259CL).", "r²SCAN+U single point with band energies, 2 runs (26 atoms, 160 k-points, spin-polarised): 17 s (bands at 27 k-points) and 31 s (bands at 17 k-points) on 16 vCPUs.", "r²SCAN+U single point (26 atoms, 45 k-points, spin-polarised): 19 s on 4 vCPUs (AMD EPYC).", "r²SCAN+U single point, 2 runs: 36 s (26 atoms, 144 k-points) and 5.5 min (78 atoms, 48 k-points, spin-polarised) on 16 vCPUs (Intel Xeon).", "r²SCAN+U relaxation, 2 runs: 14 s (26 atoms, 45 k-points, 6 steps) and 4.2 min (78 atoms, 3×3×3 k-mesh, spin-polarised, 5 steps) on 16 vCPUs (Intel Xeon).", "r²SCAN+U single point with band energies, 5 runs: from 9 s (26 atoms, 144 k-points, bands at 20 k-points) to 7.7 min (78 atoms, 48 k-points, bands at 37 k-points, spin-polarised) on 16 vCPUs (Intel Xeon), summing to 14 min.", "The learned potential PET-OMat, relaxations of the shaken end members, with the choice of their supercell (78 atoms): 34 s on 4 vCPUs (Intel Xeon).", "icet and the learned potential PET-OMat, search for a special quasirandom structure, and its relaxation to start DFT from (78 atoms): 32 s on 4 vCPUs (Intel Xeon).", "HSE06 single point with band energies (78 atoms, 8 k-points, bands at 3 k-points, spin-polarised): 4.2 min on 32 vCPUs (Intel Xeon).", "Together these used 11 vCPU-hours.", "Its runs, timed or not, include those on its pure end members."]}}